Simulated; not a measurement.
{"subject": "BAs with C on 6.25% of the B sites (2.3×10²¹ cm⁻³)", "series": ["Dopants on 6.25% of the B sites of BAs (2.3×10²¹ cm⁻³)", "C on B in BAs"], "host": {"name": "BAs", "space_group": "F-43m", "conventional_vectors_ang": {"a": [4.784, 0.0, 0.0], "b": [0.0, 4.784, 0.0], "c": [0.0, 0.0, 4.784]}, "about": "Its lattice was relaxed beforehand in our DFT code, with r²SCAN.", "conduction_edge_at": "0.80 of the way from Γ to X", "valence_edge_at": "Γ"}, "cell": {"about": "One neutral dopant in a periodic cell with the undoped lattice, so the dopants form an ordered array, all of them substitutional, with no pairs, clusters or compensating defects. It doesn't show whether so much can be dissolved, or how much of it would be active in a real sample. In particular, one neutral dopant can't form a negative DX centre by taking another's electron.", "formula": "B15As16C", "nearest_dopants_apart_ang": 8.3, "vectors_ang": [[-4.784, 4.784, 4.784], [4.784, -4.784, 4.784], [4.784, 4.784, -4.784]]}, "structure": {"method": "r²SCAN in VASP 6.6.1 (our patched build), on a k-mesh of 4×4×4, shifted off Γ, with our own optimiser. PBEsol first relaxed 6 starts with no symmetry in a cell of 64 atoms: the dopant on its site, with its neighbours moved out or in, with a bond broken in either of two ways, and shaken. r²SCAN then relaxed the lowest few there, each with the symmetry that it nearly had, and the best once more with no symmetry and a bond stretched. The lowest, and up to three others that might be lower at this concentration, were then relaxed in this cell. A form with less symmetry is taken only if it's lower by about 0.03 eV. In r²SCAN, a dopant whose valence differs from the replaced atom's began with a moment, and unless one is given lost it, or was lower without it. A hybrid's own relaxation, which wasn't run, might trap a carrier that this leaves free.", "site": "B site, beside 4 As", "point_group": "-43m", "keeps_the_site's_symmetry": true, "dopant's_move_ang": 0.0, "bonds_ang": ["As 2.071", "As 2.071", "As 2.071", "As 2.071"], "the_replaced_atom's_bonds_ang": ["As 2.072", "As 2.072", "As 2.072", "As 2.072"], "atoms_near_the_dopant_ang": ["C 0.000 0.000 0.000", "As 1.195 -1.195 -1.195", "As -1.195 1.195 -1.195", "As -1.196 -1.196 1.195", "As 1.196 1.195 1.195", "B 0.010 -2.384 2.384", "B 0.010 2.384 -2.384", "B -2.384 0.010 2.384", "B 2.384 2.384 -0.010", "B 2.384 -0.010 2.384", "B -2.384 2.384 0.010", "B -0.010 2.384 2.384", "B -0.010 -2.384 -2.384", "B 2.384 0.010 -2.384", "B 2.384 -2.384 0.010", "B -2.384 -0.010 -2.384", "B -2.384 -2.384 -0.010", "As -1.203 1.203 3.588", "As -1.203 -1.203 -3.588", "As -1.203 -3.588 -1.203", "As -1.203 3.588 1.203", "As 1.203 -3.588 1.203", "As -3.588 -1.203 -1.203", "As 1.203 1.203 -3.588", "As 3.588 1.203 -1.203", "As 3.588 -1.203 1.203", "As 1.203 -1.203 3.588", "As -3.588 1.203 1.203", "As 1.203 3.588 -1.203"]}, "lattice_strain": {"method": "r²SCAN in VASP 6.6.1 (our patched build): the doped cell's stress, less the undoped cell's and corrected for the plane waves' cutoff and the forces left on its atoms, over the host's stiffness. This is the strain that would free the cell, to first order, averaged over the dopant's orientations. It includes the free carriers' own effect. The bands below are at the undoped lattice, and the gap's further change is the undoped host's under this strain, in r²SCAN.", "known_error": "Against measured lattices, for 17 dopants in Si, Ge, diamond, GaAs, GaSb and two oxides, the median error in the strain over the dopants' density was 0.25 Å³, or 9%, with every sign right, which passed our check. In those oxides, Nb's in SrTiO₃ was 1% too large, and Sn's in In₂O₃ 37% too small. It has no layered host.", "mean_linear_strain_percent": -0.21, "linear_strain_over_the_dopants'_density_ang3": -0.92, "gap's_further_change_eV": -0.007}, "bands": {"method": "Each method is a self-consistent run in VASP 6.6.1 (our patched build) on the structure above, with a Gaussian smearing of 0.08 eV and no spin–orbit coupling. Our own script unfolds its orbitals by projecting them on the host's Bloch states. A doped cell's band edge is where most of the weight of the host's edge state has gone, so the dopant's own states may lie in the gap beyond it. Where the dopant splits degenerate states, an edge or valley is the mean of those that fold onto one k-point of the cell. Changes are from the same cell with no dopant, and an edge's own shift is against the mean potential at the cores of the host's atoms beyond the dopant's neighbours. A share on an atom is that of the weight within all the atoms' spheres. Carriers count as free where over half of their orbital (or 35%, if that gives a whole number of them) lies on the host's few states nearest the edge, or nearly all on its nearest dozen, and the edge itself holds some. Two filled orbitals that share one such state evenly count as one. The plane waves reach 430 eV, with the PAW files As_GW, B_GW and C_GW. The undoped host's Fermi surface for that many carriers comes from fine k-meshes of its primitive cell, in the same method, at 0 K, and gives the rigid bands' values. The unfolded band's shift and slope at 4 pairs of k-points then give the values with the dopant, and those with the same carriers in a uniform background in its place. Those points lie away from the array's Bragg planes, on HSE06's surface for the nearest of 0.5, 1, 2 or 3 carriers in the cell. An ordered array also slows an orbital just by mixing in the host's states that it folds nearby, as a random alloy wouldn't. So the slope is divided by that which the same mixture of up to 14 of the nearest would have in the rigid bands. The Fermi level and the edges keep the array's repulsion between those states, except among nearly level ones, whose mean is taken. The optical mass is ne²/ε₀ωp², with ωp unscreened, so a measured plasma edge lies lower by about √ε∞. It has no enhancement by phonons. None of these functionals has the carriers' dynamical screening, which narrows a real doped crystal's gap, and only the hybrid has part of their exchange.", "known_error": "The masses missed our check against measured plasma energies: for 10 pairs of host and dopant, HSE06's median error was 32%, and the meta-GGAs' 19 to 34%. In HSE06, Mo in In₂O₃ got no mass, and counts as a miss. P in Ge was within 1%, Sn in In₂O₃ about 10% too light, C in GaAs 45% too heavy, and Nb in SrTiO₃ 65% too light. Two labs' masses for Al in ZnO themselves differ by a factor of 1.8. The rise of the absorption edge, or of the Fermi level over the valence edge, missed our check: for 10 donors in oxides and GaN, HSE06's was always above the measured one, by a median of 0.24 eV, or 82%, and the meta-GGAs' by 0.23 to 0.29 eV. It had the right order in 39 of the 41 pairs of one lab's samples that differ by over 0.05 eV. The gap's narrowing by carriers missed our check: for Si in β-Ga₂O₃ and Zn in GaAs, HSE06 gave only about 12% of that inferred from measurements, and the meta-GGAs about 5%. In our tests on F in ZnO and Al in Si, a cutoff of 620 eV with finer grids moved the meta-GGAs' change of gap, Fermi level and mass by at most 1%. For Al in 54 atoms of Si, a finer k-mesh moved HSE06's by 3%, 1% and under 1%. The array's shape matters. For 147 dopants in two shapes of cell, scaled to one concentration, r²SCAN's change of gap differed by a median of 0.012 eV (28% of it), and for one in ten by over 0.04 eV, or more than its own size. Between two shapes of cell, for 120 donors and acceptors in r²SCAN, the dopant's effect on the Fermi level differed by a median of 0.006 eV (2% of its depth), and for one in ten by over 0.04 eV (9%). Its effect on the mass differed by under 4% of the mass for nine in ten.", "HSE06, a screened hybrid": {"k_mesh": "3×3×3, through Γ", "spin": "It was run without spin.", "outcome": "Each dopant gives 1 free electron to the host's conduction band, or 2.3×10²¹ cm⁻³.", "undoped_gap_eV": 1.825, "gap_change_eV": -0.134, "conduction_edge": {"shift_eV": -0.262, "weight_kept_percent": 86, "on_the_dopant_percent": 9.5, "split_between": [{"shift_eV": -0.262, "weight_percent": 86}, {"shift_eV": 0.639, "weight_percent": 12}]}, "valence_edge": {"shift_eV": -0.129, "weight_kept_percent": 98, "on_the_dopant_percent": 2.9}, "free_electrons": {"undoped_in_a_uniform_background": {"gap_change_eV": -0.066, "optical_mass_in_electron_masses": 0.384, "unscreened_plasma_energy_eV": 2.86}, "undoped_with_rigid_bands": {"optical_mass_in_electron_masses": 0.391, "unscreened_plasma_energy_eV": 2.84, "states_at_the_fermi_level_per_eV_cm3": 9.2e+21}}, "band_at_the_fermi_surface": {"slope_over_the_undoped_band's": 0.93, "at_each_pair_of_k_points": [0.93, 0.93, 0.95], "with_only_the_seven_nearest_put_down_to_the_array": 0.84, "with_the_array's_own_slowing": 0.75, "weight_kept_percent": 74, "on_the_dopant_percent": 11.0, "mostly_in_its_shell": "s", "on_the_replaced_atom_when_undoped_percent": 2.8}, "notes": ["At some of the sampled k-points the unfolded band isn't well defined, and the values rest on the others.", "The dopant's effect on the Fermi level's depth is uncertain. Against the uniform background it's -0.03 eV by the sampled k-points, but -0.14 eV by the two cells' own k-meshes, of a depth of 0.43 eV."]}, "r²SCAN, a meta-GGA": {"k_mesh": "6×6×6, shifted off Γ", "spin": "It was started with a moment, and lost it.", "outcome": "Each dopant gives 1 free electron to the host's conduction band, or 2.3×10²¹ cm⁻³.", "undoped_gap_eV": 1.368, "gap_change_eV": -0.083, "conduction_edge": {"shift_eV": -0.214, "weight_kept_percent": 87, "on_the_dopant_percent": 9.4, "split_between": [{"shift_eV": -0.214, "weight_percent": 87}, {"shift_eV": 0.644, "weight_percent": 11}]}, "valence_edge": {"shift_eV": -0.131, "weight_kept_percent": 98, "on_the_dopant_percent": 3.0}, "free_electrons": {"undoped_in_a_uniform_background": {"gap_change_eV": -0.019, "optical_mass_in_electron_masses": 0.402, "unscreened_plasma_energy_eV": 2.8}, "undoped_with_rigid_bands": {"optical_mass_in_electron_masses": 0.402, "unscreened_plasma_energy_eV": 2.8, "states_at_the_fermi_level_per_eV_cm3": 9.4e+21}, "rigid_bands'_change_with_spin_orbit_coupling": {"fermi_level's_depth_eV": 0.0, "optical_mass_percent": 0}}, "band_at_the_fermi_surface": {"slope_over_the_undoped_band's": 0.91, "at_each_pair_of_k_points": [0.89, 0.9, 0.92], "with_only_the_seven_nearest_put_down_to_the_array": 0.8, "with_the_array's_own_slowing": 0.72, "weight_kept_percent": 73, "on_the_dopant_percent": 11.0, "mostly_in_its_shell": "s", "on_the_replaced_atom_when_undoped_percent": 2.8}, "notes": ["At some of the sampled k-points the unfolded band isn't well defined, and the values rest on the others.", "The dopant's effect on the Fermi level's depth is uncertain, as another method's note shows."]}, "TASK, a meta-GGA made for band gaps": {"k_mesh": "6×6×6, shifted off Γ", "spin": "It was started with a moment, and lost it.", "outcome": "Each dopant gives 1 free electron to the host's conduction band, or 2.3×10²¹ cm⁻³.", "undoped_gap_eV": 1.579, "gap_change_eV": -0.125, "conduction_edge": {"shift_eV": -0.265, "weight_kept_percent": 84, "on_the_dopant_percent": 10.0, "split_between": [{"shift_eV": -0.265, "weight_percent": 83}, {"shift_eV": 0.642, "weight_percent": 15}]}, "valence_edge": {"shift_eV": -0.14, "weight_kept_percent": 98, "on_the_dopant_percent": 3.0}, "free_electrons": {"undoped_in_a_uniform_background": {"gap_change_eV": -0.04, "optical_mass_in_electron_masses": 0.385, "unscreened_plasma_energy_eV": 2.86}, "undoped_with_rigid_bands": {"optical_mass_in_electron_masses": 0.386, "unscreened_plasma_energy_eV": 2.85, "states_at_the_fermi_level_per_eV_cm3": 8.9e+21}}, "band_at_the_fermi_surface": {"slope_over_the_undoped_band's": 0.89, "at_each_pair_of_k_points": [0.88, 0.88, 0.91], "with_only_the_seven_nearest_put_down_to_the_array": 0.77, "with_the_array's_own_slowing": 0.67, "weight_kept_percent": 68, "on_the_dopant_percent": 13.0, "mostly_in_its_shell": "s", "on_the_replaced_atom_when_undoped_percent": 2.8}, "notes": ["At some of the sampled k-points the unfolded band isn't well defined, and the values rest on the others.", "The dopant's effect on the Fermi level's depth is uncertain. Against the uniform background it's -0.04 eV by the sampled k-points, but -0.09 eV by the two cells' own k-meshes, of a depth of 0.42 eV.", "The mass with the dopant is rough, and may change much with the cell, since the band keeps only 68% of its weight at the sampled k-points."]}, "LAK, a meta-GGA made for gaps and bonding": {"k_mesh": "6×6×6, shifted off Γ", "spin": "It was started with a moment, and lost it.", "outcome": "Each dopant gives 1 free electron to the host's conduction band, or 2.3×10²¹ cm⁻³.", "undoped_gap_eV": 1.719, "gap_change_eV": -0.104, "conduction_edge": {"shift_eV": -0.233, "weight_kept_percent": 84, "on_the_dopant_percent": 10.0, "split_between": [{"shift_eV": -0.233, "weight_percent": 84}, {"shift_eV": 0.616, "weight_percent": 14}]}, "valence_edge": {"shift_eV": -0.129, "weight_kept_percent": 98, "on_the_dopant_percent": 2.9}, "free_electrons": {"undoped_in_a_uniform_background": {"gap_change_eV": -0.019, "optical_mass_in_electron_masses": 0.418, "unscreened_plasma_energy_eV": 2.75}, "undoped_with_rigid_bands": {"optical_mass_in_electron_masses": 0.418, "unscreened_plasma_energy_eV": 2.74, "states_at_the_fermi_level_per_eV_cm3": 9.3e+21}}, "band_at_the_fermi_surface": {"slope_over_the_undoped_band's": 0.89, "at_each_pair_of_k_points": [0.88, 0.89, 0.91], "with_only_the_seven_nearest_put_down_to_the_array": 0.78, "with_the_array's_own_slowing": 0.69, "weight_kept_percent": 69, "on_the_dopant_percent": 12.0, "mostly_in_its_shell": "s", "on_the_replaced_atom_when_undoped_percent": 2.7}, "notes": ["At some of the sampled k-points the unfolded band isn't well defined, and the values rest on the others.", "The dopant's effect on the Fermi level's depth is uncertain. Against the uniform background it's -0.04 eV by the sampled k-points, but -0.07 eV by the two cells' own k-meshes, of a depth of 0.40 eV.", "The mass with the dopant is rough, and may change much with the cell, since the band keeps only 69% of its weight at the sampled k-points."]}}, "run_times": ["PBEsol relaxation of a doped cell in VASP, 6 runs (64 atoms): 202 to 321 s each on 8 vCPUs (AMD EPYC).", "r²SCAN relaxation of a doped cell in VASP (64 atoms): 238 s on 16 vCPUs (AMD EPYC).", "r²SCAN relaxation of a doped cell in VASP (64 atoms): 689 s on 32 vCPUs (AMD EPYC).", "r²SCAN relaxation of a doped cell in VASP, 2 runs (32 atoms): 202 to 209 s each on 8 vCPUs (AMD EPYC).", "r²SCAN bands of the doped cell in VASP (32 atoms): 176 s on 8 vCPUs (AMD EPYC).", "r²SCAN stress of the doped cell in VASP (32 atoms): 815 s on 8 vCPUs (AMD EPYC).", "r²SCAN stress of the undoped cell in VASP (32 atoms): 410 s on 8 vCPUs (AMD EPYC).", "r²SCAN bands of the doped cell in VASP (32 atoms): 345 s on 16 vCPUs (AMD EPYC).", "r²SCAN bands of the undoped cell in VASP (32 atoms): 343 s on 8 vCPUs (AMD EPYC).", "r²SCAN bands of the undoped cell with carriers in a uniform background in VASP (32 atoms): 365 s on 8 vCPUs (AMD EPYC).", "TASK bands of the doped cell in VASP (32 atoms): 349 s on 16 vCPUs (AMD EPYC).", "TASK bands of the undoped cell in VASP (32 atoms): 321 s on 8 vCPUs (AMD EPYC).", "TASK bands of the undoped cell with carriers in a uniform background in VASP (32 atoms): 250 s on 8 vCPUs (AMD EPYC).", "LAK bands of the doped cell in VASP (32 atoms): 275 s on 16 vCPUs (AMD EPYC).", "LAK bands of the undoped cell in VASP (32 atoms): 361 s on 8 vCPUs (Intel Xeon).", "LAK bands of the undoped cell with carriers in a uniform background in VASP (32 atoms): 307 s on 8 vCPUs (AMD EPYC).", "HSE06 bands of the doped cell in VASP (32 atoms): 698 s on 32 vCPUs (AMD EPYC).", "HSE06 bands of the undoped cell in VASP (32 atoms): 503 s on 32 vCPUs (AMD EPYC).", "HSE06 bands of the undoped cell with carriers in a uniform background in VASP (32 atoms): 619 s on 32 vCPUs (AMD EPYC)."]}